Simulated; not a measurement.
{"step": "MoOCl3* → MoOCl2* + Cl*", "face": "Mo(110)", "about": "Part of a network of reactions for the thermal atomic layer deposition of Mo on itself. The slab was cut from the crystal at rev-vdW-DF2's lattice (a = 3.149 Å), and is 6.7 Å thick, with its lowest 50% of atoms held. In rev-vdW-DF2's tests of this slab with Cl, CO and an adatom, a finer k-mesh than the energies' moved an energy of adsorption by up to 0.03 eV (1.5%), a wider cell (where the site was the same) by 0.02 eV (0.8%), and more held layers by 0.02 eV (0.9%), where the percentages are of those energies' mean size. ", "method": "Plane-wave PAW DFT in our DFT code. rev-vdW-DF2 made the structures and vibrations, from starts that learned potentials proposed, and r²SCAN+rVV10, optB88-vdW and RPBE are single points on those structures. optB88-vdW is close kin to rev-vdW-DF2, so their agreement shows little, and RPBE has no dispersion, so it binds large fragments too weakly. A star marks what is adsorbed. Each fragment is alone in its cell on a clean face, where a film that grows is crowded and rough. Energies are electronic, with no zero-point energy unless they say so. The slab is Mo64, with its lowest 32 atoms held, in a cell of 1.12 nm² by 22.5 Å, with a dipole correction. Its k-mesh is 2×2 shifted for structures and 3×3 for energies, which are extrapolated from a Gaussian smearing of 0.2 eV. Each energy had a search for lower electronic states. rev-vdW-DF2's also tested for a magnet, and the other methods have spin only where it found one. Wavenumbers are with the slab held still, so by the reduced mass the stretch of a bond to one of its atoms is too low, by up to about half where that atom is much the lighter. Reactants and products are each at their lowest found, and apart, from runs that aren't among those timed here. For a metal complex that any cycle doses, a whole silane, H2, O2, O3 and N2O, that is only among the forms in which it lands from the gas. Free molecules and solids were relaxed in rev-vdW-DF2 too, in cells and meshes of their own, and each method has one cutoff for them and the slab. Atoms count as bonded within 1.22 times the sum of their covalent radii plus 0.1 Å, and hollows of different stacking aren't told apart.", "search": "The learned potential PET-MAD began 18 scans and 40 guesses with the bonds half made, and refined the lowest, which it also tried at 24 other places. Another learned potential climbed from 32 copies of the lowest tops. DFT tried 4 of the lowest paths, and a lower one may exist. Moves between sites and conformers are taken to be faster than the step. One calculator jumped between all these structures, which is the likely cause of any warning on its trajectory's energy.", "known_errors": ["Against 15 barriers of small molecules on Ru, Rh, Ir and NiAl, derived from measurements (three are those of functionals that match molecular beams, one of them RPBE), the mean absolute error was 0.41 eV (46% of the mean size) in rev-vdW-DF2, 0.50 (55%) in r²SCAN+rVV10, 0.35 (39%) in optB88-vdW and 0.16 (18%) in RPBE. On average rev-vdW-DF2 put the 7 from the gas 0.56 eV (77%) too low, the 5 splittings on the surface 0.29 eV (31%) too low and the 3 recombinations 0.28 eV (22%) too high. In rev-vdW-DF2, 29 differences between them of over 0.2 eV (0.87 on average) were 58% off, and 86% had the right sign. So rev-vdW-DF2 missed our pass mark (0.2 eV and 25%, with differences under 50% off and 85% right in sign). RPBE met it. Trends between faces are barely tested. No measured case had a halogen, a precursor or a large ligand, or was on Mo or a silicide.", "In all 26 whole reactions that were checked against tabulated enthalpies (of metal halides, carbonyls and RuO₄), all four methods put the way from the gaseous precursor to the film too far uphill, by a mean 1.6 to 1.9 eV a molecule (47% to 57% of the mean size). Their spread doesn't show this error, and how it's shared among the steps is unknown.", "A random 162 steps were searched again on PET-MAD alone, about three times as hard and from another seed. In rev-vdW-DF2 its top was over 0.1 eV lower (about 14% of a typical barrier) in 24, and that much higher in 11. Only 10 of the lower ones were converged saddles that lead to the products, and those were at most 0.5 eV lower.", "As a test of the program alone, VASP made r²SCAN+rVV10 single points on the same structures for 1099 steps of smaller fragments without spin. Its barriers differed from our DFT code's by a mean 0.004 eV (0.6% of their mean size), and by at most 0.03."], "outcome": "The top is a saddle that was converged on DFT's forces, with a negative curvature along its mode. DFT relaxations from its two sides gave the structures before and after it. Those could stop at 0.05 eV/Å, so either may be a shelf and no true minimum.", "top_above_the_reactants_eV": {"rev-vdW-DF2": 0.2, "r²SCAN+rVV10": 0.24, "optB88-vdW": 0.18, "RPBE": 0.17, "range": "0.07 eV, 35% of their mean size (0.06 eV without RPBE)"}, "top_above_the_free_molecule_eV": {"rev-vdW-DF2": -5.16, "r²SCAN+rVV10": -5.58, "optB88-vdW": -5.1, "RPBE": -3.01, "range": "2.57 eV, 55% of their mean size (0.48 eV without RPBE)", "signs": "agree"}, "reaction_energy_eV": {"rev-vdW-DF2": -0.36, "r²SCAN+rVV10": -0.29, "optB88-vdW": -0.4, "RPBE": -0.56, "range": "0.27 eV, 67% of their mean size (0.11 eV without RPBE)", "signs": "agree"}, "rates": {"about": "By transition-state theory, at kT/h over the highest in free energy of the top and the two sides, with no tunnelling, diffusion or count of equivalent paths. Where two fragments meet, a constant is per site, and is to be multiplied by both coverages. The adsorbate's atoms vibrate harmonically on a rigid slab, with imaginary modes and those under 50 cm⁻¹ raised to that, which understates the entropy of what is loosely bound.", "°C": [200, 300, 400], "forward": {"rev-vdW-DF2_zero_point_change_to_the_top_eV": 0.0, "rev-vdW-DF2_prefactor_over_the_top_at_300_°C_per_s": "2.3e+12", "log10_rate_constant_per_s": {"rev-vdW-DF2": [10.3, 10.6, 10.9], "r²SCAN+rVV10": [9.9, 10.3, 10.6], "optB88-vdW": [10.5, 10.9, 11.1], "RPBE": [10.6, 10.9, 11.1], "range": [0.7, 0.6, 0.5], "range_without_RPBE": [0.6, 0.6, 0.5]}}, "backward": {"rev-vdW-DF2_zero_point_change_to_the_top_eV": -0.01, "rev-vdW-DF2_prefactor_over_the_top_at_300_°C_per_s": "1.8e+12", "log10_rate_constant_per_s": {"rev-vdW-DF2": [6.4, 7.4, 8.2], "r²SCAN+rVV10": [6.7, 7.7, 8.4], "optB88-vdW": [6.3, 7.3, 8.1], "RPBE": [4.6, 5.9, 6.9], "range": [2.1, 1.8, 1.5], "range_without_RPBE": [0.4, 0.4, 0.3]}}, "from_the_gas": {"about": "Of an ideal gas that is trapped at every collision, and then either leaves or takes this step, on 15 sites a nm².", "collisions_per_site_and_s_at_10_Pa": [5500.0, 5000.0, 4600.0], "log10_chance_per_collision": {"rev-vdW-DF2": [0.0, 0.0, 0.0], "r²SCAN+rVV10": [0.0, 0.0, 0.0], "optB88-vdW": [0.0, 0.0, 0.0], "RPBE": [0.0, 0.0, 0.0], "range": [0.0, 0.0, 0.0], "range_without_RPBE": [0.0, 0.0, 0.0]}}}, "in_rev-vdW-DF2": {"apart": {"MoOCl3*": "Mo to 4 Mo; Cl to 3 Mo; Cl to 2 Mo (×2); O to 3 Mo", "MoOCl2*": "Mo to 4 Mo; Cl to 1 Mo (×2); O to 3 Mo", "Cl*": "Cl to 3 Mo"}, "along_the_path": {"before": {"eV_against_the_top_on_the_structures_mesh": -0.16, "parting_Mo1–Cl3_Å": 2.58, "bonded": "Mo to 4 Mo; Cl to 3 Mo; Cl to 2 Mo (×2); O to 3 Mo"}, "top": {"eV_against_the_top_on_the_structures_mesh": 0.0, "parting_Mo1–Cl3_Å": 3.12, "bonded": "Mo to 3 Mo; Cl to 1 Mo; Cl to 3 Mo; Cl to 2 Mo; O to 3 Mo"}, "after": {"eV_against_the_top_on_the_structures_mesh": -0.06, "parting_Mo1–Cl3_Å": 3.48, "bonded": "Mo to 4 Mo; Cl to 1 Mo; Cl to 3 Mo; Cl to 2 Mo; O to 3 Mo"}}, "at_the_top": {"bonds_to_the_slab_Å": {"Mo1–Mo(s)": [2.36, 2.6, 2.93], "Cl2–Mo(s)": [2.58], "Cl3–Mo(s)": [2.49, 2.6, 2.65], "Cl4–Mo(s)": [2.62, 2.62], "O5–Mo(s)": [2.08, 2.1, 2.29]}, "own_bonds_Å": {"Mo1–Cl2": 2.45, "Mo1–Cl4": 2.49, "Mo1–O5": 2.11}, "bader_charge_e": -2.08, "bader_charges_e": {"Mo1": 0.81, "Cl2": -0.6, "Cl3": -0.6, "Cl4": -0.59, "O5": -1.1}, "work_function_eV": {"clean": 4.84, "with_it": 4.54}, "d_band_centre_of_the_bonded_atoms_when_clean_eV": -0.21, "largest_move_of_a_slab_atom_Å": 0.2, "wavenumbers_cm-1": "23i 70 92 111 123 154 157 166 206 227 237 265 341 364 444", "structure_Å": "Mo1 0.00 0.00 1.96; Cl2 0.39 -2.36 2.51; Cl3 -2.85 -1.28 2.00; Cl4 -0.92 2.28 2.33; O5 1.68 1.14 1.40; Mo(s) 1.64 -0.42 -0.01; Mo(s) 0.47 2.22 0.11; Mo(s) -1.31 -0.38 0.04; Mo(s) -0.26 -2.95 0.09; Mo(s) -3.04 -2.96 0.02; Mo(s) -4.05 -0.32 0.05; Mo(s) -2.24 2.28 0.06; Mo(s) 3.26 2.15 0.08"}}, "doubts": ["Some of these results are doubtful; see the notes after them."], "notes_on_the_results": {"doubts": ["On PET-MAD the molecule broke as it landed in 60 of 64 tries, so it probably also has a faster way to split than this one."]}, "run_times": ["a search for a fragment's poses with the learned potential PET-MAD (69 atoms): 358 s on 16 vCPUs (AMD EPYC).", "a search for a step's saddles with the learned potential PET-MAD (69 atoms): 484 s on 16 vCPUs (AMD EPYC).", "rev-vdW-DF2 search for a saddle and its ends in our DFT code, with the learned potential PET-MAD choosing the steps, 2 runs (69 atoms): 353 to 1,115 s each on 16 vCPUs (AMD EPYC).", "rev-vdW-DF2 relaxation of a slab in our DFT code (64 atoms): 29 s on 16 vCPUs (AMD EPYC).", "rev-vdW-DF2 single point on a slab in our DFT code, with a search for lower electronic states, 3 runs (64 to 69 atoms): 19 to 242 s each on 16 vCPUs (AMD EPYC).", "r²SCAN+rVV10 single point on a slab in our DFT code, with a search for lower electronic states, 2 runs (64 to 69 atoms): 115 to 123 s each on 16 vCPUs (AMD EPYC).", "optB88-vdW single point on a slab in our DFT code, with a search for lower electronic states, 2 runs (64 to 69 atoms): 37 to 43 s each on 16 vCPUs (AMD EPYC).", "RPBE single point on a slab in our DFT code, with a search for lower electronic states, 2 runs (64 to 69 atoms): 32 to 39 s each on 16 vCPUs (AMD EPYC).", "searches for saddles and their ends with a learned potential, and not DFT (69 atoms): 12 s on one shared H100.", "rev-vdW-DF2 force constants of an adsorbate by finite differences in our DFT code (69 atoms): 400 s on 16 vCPUs (AMD EPYC)."]}